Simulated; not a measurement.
{"formula": "Y2PdAl6Si4", "space_group": "R-3m", "property": "Bader charges", "method": {"name": "r²SCAN, with Bader's analysis of the density", "program": "our DFT code", "known_error": "In our tests on over 100 crystals, our DFT code's and VASP's mean charges of an element differed by 0.01 e in the median, and by about 0.3 e at most, in perchlorates, where our DFT code's match a calculation with all the electrons."}, "notes": ["Sites are numbered by element in the order of the structure's list, and are given only where an element's atoms differ by 0.05 e or more.", "A Bader charge is not an oxidation state: in a salt it's usually smaller, and in an alloy it also counts how the atoms share the space.", "Our own script averages the atoms' charges, and gives any maximum of the density on a bond between two like atoms of a non-metal or metalloid to those atoms.", "Electrons between the atoms, as in an electride, count as an atom's unless the density has a maximum there."], "structure": {"cell": {"a": 4.144, "c": 50.922}, "sites": [["Y", "6c", 0, 0, 0.4337], ["Pd", "3a", 0, 0, 0], ["Al", "6c", 0, 0, 0.0495], ["Al", "6c", 0, 0, 0.1848], ["Al", "6c", 0, 0, 0.3181], ["Si", "6c", 0, 0, 0.1351], ["Si", "6c", 0, 0, 0.2665]], "relaxed_in": "r²SCAN", "starting_structure": "a calculated one, made by putting other elements into a structure from the Materials Project or the Crystallography Open Database and relaxing it with the learned potential PET-OMat"}, "values": {"mean_charges_e": {"Y": 1.66, "Pd": -3.84, "Al": 1.8, "Si": -2.57}, "charges_of_unlike_sites_e": {"Al1": 1.77, "Al2": 1.84, "Al3": 1.79, "Si1": -2.62, "Si2": -2.52}, "mean_basin_volumes_Å3": {"Y": 16.3, "Pd": 35.2, "Al": 8.2, "Si": 33.8}}, "ground_state": {"method": "r²SCAN", "program": "our DFT code", "energy_above_hull_meV_per_atom": 0, "magnetic_order": "none"}, "run_times": {"this_property": ["Our DFT code, r²SCAN single point with Bader charges (13 atoms, 361 k-points): 28 s on 4 vCPUs (AMD EPYC)."]}}